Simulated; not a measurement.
{"formula": "HfZrO4", "space_group": "P-1", "property": "core-level shift in X-ray photoemission", "of": {"line": "Hf 4f", "reference": "hafnium, in space group 194"}, "method": {"name": "r²SCAN without spin–orbit coupling, with a core electron taken out of one atom in a supercell of 48 atoms, and the valence electrons relaxed (ΔSCF). Our own script subtracts the reference crystal's result", "program": "VASP 6.6.1, with our DFT code and pydefect 0.10.1 for a charged supercell's images", "known_error": "In our tests on 16 lines of oxides with a gap, 11 shifts were 0.4 to 1.5 eV above the measured ones, by 1.1 on average, and the others, which were Ti's and those of the narrow-gap Bi₂O₂Se, were up to 0.8 below them."}, "notes": ["The hole leaves the supercell charged. The screening part includes a correction of +0.54 eV for its periodic images, with the electrons' permittivity of 4.5 to 4.8 that our DFT code gives in r²SCAN.", "Counted from the valence band's top, as the known error's measurements of such crystals are too, a shift tells as much of that top as of the atom's charge. Counted from the Fermi level, as most spectra are, the line would lie higher by up to that top's real distance from the conduction band. The top is r²SCAN's, whose error differs between kinds of state, so a small shift between two crystals with unlike tops may be the functional's.", "A positive shift is a higher binding energy than the reference's. The initial-state part is from the level's depth in the ground state, and the screening part is positive where the hole is screened less well than in the reference. Satellites, vibrations and surfaces are left out.", "The level's depth is from the crystal's own cell, and the screening part from two runs of the supercell with the same settings, with the hole and without. There the hole's atom is a species of its own, and the others may have softer PAW files.", "The reference was calculated at its measured structure.", "The remaining notes are on the crystal's structure and ground state.", "The gap in r²SCAN is typically 20 to 30% too narrow, by our tests."], "values": {"binding_energy_from_the_valence_band_top_eV": 14.26, "binding_energy_shift_eV": 0.06, "initial_state_part_eV": -1.85, "screening_part_eV": 1.91, "counted_from": "the valence band's top", "reference_counted_from": "the Fermi level"}, "structure": {"cell": {"a": 5.134, "b": 5.204, "c": 5.313, "alpha": 89.89, "beta": 80.57, "gamma": 89.85}, "sites": [["Hf", "2i", 0.223, 0.4588, 0.2084], ["Zr", "2i", 0.2246, 0.0427, 0.7095], ["O", "2i", 0.0505, 0.7553, 0.9783], ["O", "2i", 0.052, 0.7404, 0.4781], ["O", "2i", 0.429, 0.1673, 0.3436], ["O", "2i", 0.4319, 0.3343, 0.8448]], "relaxed_in": "r²SCAN", "starting_structure": "an ordered model of a disordered alloy, made by putting other elements into a structure from the Materials Project or the Crystallography Open Database and relaxing it with the learned potential PET-OMat"}, "ground_state": {"method": "r²SCAN", "program": "our DFT code", "energy_above_hull_meV_per_atom": 0, "magnetic_order": "none"}, "run_times": {"this_property": ["Our DFT code, r²SCAN DFPT permittivity and Born charges with their ground state (12 atoms, 72 k-points, further k-points of its own for the field's response): 8 s on 16 vCPUs (AMD EPYC).", "pydefect, image-charge correction: 2 s on 4 vCPUs (AMD EPYC).", "Its runs, timed or not, include those on its reference."]}}